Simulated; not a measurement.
{"material": "amorphous Si₀.₇Ta₀.₃O₂.₁₅ on GaN", "family": "amorphous insulators on GaN and silicon carbide", "design": {"channel": "GaN", "host": "Si", "guest": "Ta", "share": 0.3, "nitrogen": 0}, "what": "one periodic stack of amorphous Si₀.₇Ta₀.₃O₂.₁₅ and GaN(0001), with two interfaces", "formula": "Ga120Ta12H18N120O95Si28", "method": "Quenched from the melt with the learned potential PET-MAD, and partly relaxed in r²SCAN with the channel's inner planes held. The barriers use this stack's line-up, HSE06 edges for the channel, and dielectric-dependent PBE0 edges for the vibrating glass. The channel is two mirrored halves, whose backs are capped with hydrogen and face each other across a gap.", "check_against_measurements": {"summary": "Barriers for holes were compared with 18 photoemission values from three groups, mostly of simple oxides on GaN. A change of insulator within one group's values was 0.63 eV off, against 1.03 eV for predicting no change, but among the metal oxides alone it was hardly better than predicting no change. Barriers for electrons failed the same check (1.6 eV off, no better than no change), and oxynitrides, the interface's own dipole and the other properties are unchecked.", "properties": {"barrier for holes": {"bar": "missed, with an error in a change of 0.63 eV, where 0.5 was allowed and predicting no change gives 1.03", "least_change_taken_as_resolved": "0.65 eV"}}, "failed": {"barrier for electrons": "an error in a change of 1.63 eV, against a bar of 0.50 and 1.60 for predicting no change"}}, "known_limit": "Against 12 measured cases on GaN and SiC, ten of this method's conduction edges were within about 0.8 eV, as often high as low. MgO's was about 3 eV too low, and that of an oxide of Al and Ti 1.5 eV too high. So a change in the barrier for electrons between insulators was no better than predicting none.", "caveats": ["By our own rule, a cell is partly crystallised if its cations' strongest Bragg peak is over half a perfect crystal's. Glassy ones have 0.15 to 0.4 of it, and some lie between.", "The hybrid's gaps of these glasses can miss those of real films by about 2 eV either way. Silica's is 9.9 eV against a measured 8.9 (Afanas'ev and Stesmans, 2000), and MgO's barriers on GaN are 2.3 eV for holes and 0.1 for electrons, against a measured 1.2 and 2.8 (Supardan and colleagues, 2019)."], "against_photoemission": "This very pair wasn't compared. In the check's SiO₂ on GaN, the barrier for holes is within 0.1 eV of the median of 2 series of measurements (whose values span 1.2 eV). This design may miss by another amount.", "quench_ps": 13.8, "partly_crystallised": false, "strongest_bragg_peak_of_the_cations": 0.193, "barriers_ev": {"electrons": 2.484, "holes": 2.401}, "r2scan_gap_at_one_k_point_ev": 2.199, "largest_force_left_ev_angstrom": 0.082, "structure_from_learned_potential": {"lattice_angstrom": [[9.567, 5.524, 0.0], [-9.567, 5.524, 0.0], [0.0, 0.0, 49.405]], "sites_fractional": [["Ga", 0.9993, 0.4982, 0.5673], ["Ga", 0.1568, 0.821, 0.5686], ["Ga", 0.9963, 1.0, 0.5661], ["Ga", 0.1648, 0.3373, 0.5625], ["Ga", 0.3294, 0.6841, 0.5675], ["Ga", 0.3196, 0.1645, 0.5709], ["Ga", 0.4999, 0.5009, 0.571], ["Ga", 0.6655, 0.8321, 0.5669], ["Ga", 0.4886, 0.0011, 0.5707], ["Ga", 0.6646, 0.3338, 0.5672], ["Ga", 0.8372, 0.6694, 0.5691], ["Ga", 0.831, 0.1627, 0.5676], ["N", 0.1615, 0.662, 0.5527], ["N", 0.3213, 0.9998, 0.5563], ["N", 0.161, 0.1692, 0.5537], ["N", 0.3329, 0.5098, 0.5574], ["N", 0.5009, 0.8405, 0.5555], ["N", 0.4923, 0.3293, 0.5568], ["N", 0.6607, 0.6633, 0.5548], ["N", 0.8313, 0.9983, 0.5533], ["N", 0.6654, 0.1665, 0.5555], ["N", 0.8318, 0.4991, 0.5551], ["N", 0.9969, 0.8363, 0.5542], ["N", 0.9956, 0.3304, 0.5541], ["Ga", 0.1662, 0.6664, 0.5144], ["Ga", 0.3316, 0.0001, 0.5166], ["Ga", 0.1664, 0.1656, 0.5145], ["Ga", 0.3356, 0.5033, 0.5158], ["Ga", 0.5008, 0.8353, 0.5157], ["Ga", 0.4983, 0.3324, 0.5165], ["Ga", 0.666, 0.666, 0.5158], ["Ga", 0.8333, 0.9997, 0.5148], ["Ga", 0.6663, 0.1662, 0.5159], ["Ga", 0.8332, 0.5003, 0.5156], ["Ga", 0.9995, 0.833, 0.5153], ["Ga", 0.998, 0.3328, 0.5146], ["N", 0.0, 0.5, 0.5024], ["N", 0.1667, 0.8333, 0.5024], ["N", 0.0, 0.0, 0.5024], ["N", 0.1667, 0.3333, 0.5024], ["N", 0.3333, 0.6667, 0.5024], ["N", 0.3333, 0.1667, 0.5024], ["N", 0.5, 0.5, 0.5024], ["N", 0.6667, 0.8333, 0.5024], ["N", 0.5, 0.0, 0.5024], ["N", 0.6667, 0.3333, 0.5024], ["N", 0.8333, 0.6667, 0.5024], ["N", 0.8333, 0.1667, 0.5024], ["Ga", 0.0, 0.5, 0.4628], ["Ga", 0.1667, 0.8333, 0.4628], ["Ga", 0.0, 0.0, 0.4628], ["Ga", 0.1667, 0.3333, 0.4628], ["Ga", 0.3333, 0.6667, 0.4628], ["Ga", 0.3333, 0.1667, 0.4628], ["Ga", 0.5, 0.5, 0.4628], ["Ga", 0.6667, 0.8333, 0.4628], ["Ga", 0.5, 0.0, 0.4628], ["Ga", 0.6667, 0.3333, 0.4628], ["Ga", 0.8333, 0.6667, 0.4628], ["Ga", 0.8333, 0.1667, 0.4628], ["N", 0.1667, 0.6667, 0.4498], ["N", 0.3333, 1.0, 0.4498], ["N", 0.1667, 0.1667, 0.4498], ["N", 0.3333, 0.5, 0.4498], ["N", 0.5, 0.8333, 0.4498], ["N", 0.5, 0.3333, 0.4498], ["N", 0.6667, 0.6667, 0.4498], ["N", 0.8333, 1.0, 0.4498], ["N", 0.6667, 0.1667, 0.4498], ["N", 0.8333, 0.5, 0.4498], ["N", 0.0, 0.8333, 0.4498], ["N", 1.0, 0.3333, 0.4498], ["Ga", 0.1667, 0.6667, 0.4102], ["Ga", 0.3333, 1.0, 0.4102], ["Ga", 0.1667, 0.1667, 0.4102], ["Ga", 0.3333, 0.5, 0.4102], ["Ga", 0.5, 0.8333, 0.4102], ["Ga", 0.5, 0.3333, 0.4102], ["Ga", 0.6667, 0.6667, 0.4102], ["Ga", 0.8333, 1.0, 0.4102], ["Ga", 0.6667, 0.1667, 0.4102], ["Ga", 0.8333, 0.5, 0.4102], ["Ga", 0.0, 0.8333, 0.4102], ["Ga", 1.0, 0.3333, 0.4102], ["N", 0.0, 0.5, 0.3972], ["N", 0.1667, 0.8333, 0.3972], ["N", 0.0, 0.0, 0.3972], ["N", 0.1667, 0.3333, 0.3972], ["N", 0.3333, 0.6667, 0.3972], ["N", 0.3333, 0.1667, 0.3972], ["N", 0.5, 0.5, 0.3972], ["N", 0.6667, 0.8333, 0.3972], ["N", 0.5, 0.0, 0.3972], ["N", 0.6667, 0.3333, 0.3972], ["N", 0.8333, 0.6667, 0.3972], ["N", 0.8333, 0.1667, 0.3972], ["Ga", 0.0, 0.5, 0.3576], ["Ga", 0.1667, 0.8333, 0.3576], ["Ga", 0.0, 0.0, 0.3576], ["Ga", 0.1667, 0.3333, 0.3576], ["Ga", 0.3333, 0.6667, 0.3576], ["Ga", 0.3333, 0.1667, 0.3576], ["Ga", 0.5, 0.5, 0.3576], ["Ga", 0.6667, 0.8333, 0.3576], ["Ga", 0.5, 0.0, 0.3576], ["Ga", 0.6667, 0.3333, 0.3576], ["Ga", 0.8333, 0.6667, 0.3576], ["Ga", 0.8333, 0.1667, 0.3576], ["N", 0.1667, 0.6667, 0.3447], ["N", 0.3333, 1.0, 0.3447], ["N", 0.1667, 0.1667, 0.3447], ["N", 0.3333, 0.5, 0.3447], ["N", 0.5, 0.8333, 0.3447], ["N", 0.5, 0.3333, 0.3447], ["N", 0.6667, 0.6667, 0.3447], ["N", 0.8333, 1.0, 0.3447], ["N", 0.6667, 0.1667, 0.3447], ["N", 0.8333, 0.5, 0.3447], ["N", 0.0, 0.8333, 0.3447], ["N", 1.0, 0.3333, 0.3447], ["H", 0.3333, 1.0, 0.324], ["H", 0.1667, 0.1667, 0.324], ["H", 0.3333, 0.5, 0.324], ["H", 0.5, 0.8333, 0.324], ["H", 0.6667, 0.6667, 0.324], ["H", 0.6667, 0.1667, 0.324], ["H", 0.8333, 0.5, 0.324], ["H", 0.0, 0.8333, 0.324], ["H", 1.0, 0.3333, 0.324], ["Ga", 0.9973, 0.5001, 0.9985], ["Ga", 0.1686, 0.8353, 0.0065], ["Ga", 0.0057, 0.0059, 0.9997], ["Ga", 0.1739, 0.337, 0.999], ["Ga", 0.3465, 0.6751, 0.9983], ["Ga", 0.3371, 0.1714, 0.0018], ["Ga", 0.504, 0.5048, 0.0007], ["Ga", 0.6736, 0.846, 0.9974], ["Ga", 0.5002, 0.0017, 0.0038], ["Ga", 0.6655, 0.3338, 0.9992], ["Ga", 0.831, 0.6691, 0.9989], ["Ga", 0.8393, 0.1728, 0.0018], ["N", 0.1717, 0.668, 0.0111], ["N", 0.3319, 0.0029, 0.0151], ["N", 0.1687, 0.1688, 0.0137], ["N", 0.3366, 0.5066, 0.013], ["N", 0.5086, 0.8394, 0.0136], ["N", 0.5043, 0.3372, 0.0144], ["N", 0.6686, 0.6766, 0.0119], ["N", 0.8387, 0.0036, 0.0132], ["N", 0.6693, 0.17, 0.0138], ["N", 0.8314, 0.5031, 0.0121], ["N", 0.0003, 0.8334, 0.0129], ["N", 0.0083, 0.3408, 0.0126], ["Ga", 0.1676, 0.6645, 0.0523], ["Ga", 0.334, 0.0018, 0.0543], ["Ga", 0.1666, 0.1671, 0.0526], ["Ga", 0.3337, 0.5005, 0.0521], ["Ga", 0.5018, 0.8331, 0.0527], ["Ga", 0.5013, 0.3343, 0.053], ["Ga", 0.6665, 0.6684, 0.0518], ["Ga", 0.8332, 0.9996, 0.0524], ["Ga", 0.6678, 0.1682, 0.0529], ["Ga", 0.8324, 0.5002, 0.0518], ["Ga", 0.9981, 0.8333, 0.053], ["Ga", 0.0021, 0.3345, 0.0522], ["N", 0.0, 0.5, 0.0655], ["N", 0.1667, 0.8333, 0.0655], ["N", 0.0, 0.0, 0.0655], ["N", 0.1667, 0.3333, 0.0655], ["N", 0.3333, 0.6667, 0.0655], ["N", 0.3333, 0.1667, 0.0655], ["N", 0.5, 0.5, 0.0655], ["N", 0.6667, 0.8333, 0.0655], ["N", 0.5, 0.0, 0.0655], ["N", 0.6667, 0.3333, 0.0655], ["N", 0.8333, 0.6667, 0.0655], ["N", 0.8333, 0.1667, 0.0655], ["Ga", 0.0, 0.5, 0.1051], ["Ga", 0.1667, 0.8333, 0.1051], ["Ga", 0.0, 0.0, 0.1051], ["Ga", 0.1667, 0.3333, 0.1051], ["Ga", 0.3333, 0.6667, 0.1051], ["Ga", 0.3333, 0.1667, 0.1051], ["Ga", 0.5, 0.5, 0.1051], ["Ga", 0.6667, 0.8333, 0.1051], ["Ga", 0.5, 0.0, 0.1051], ["Ga", 0.6667, 0.3333, 0.1051], ["Ga", 0.8333, 0.6667, 0.1051], ["Ga", 0.8333, 0.1667, 0.1051], ["N", 0.1667, 0.6667, 0.1181], ["N", 0.3333, 1.0, 0.1181], ["N", 0.1667, 0.1667, 0.1181], ["N", 0.3333, 0.5, 0.1181], ["N", 0.5, 0.8333, 0.1181], ["N", 0.5, 0.3333, 0.1181], ["N", 0.6667, 0.6667, 0.1181], ["N", 0.8333, 1.0, 0.1181], ["N", 0.6667, 0.1667, 0.1181], ["N", 0.8333, 0.5, 0.1181], ["N", 0.0, 0.8333, 0.1181], ["N", 1.0, 0.3333, 0.1181], ["Ga", 0.1667, 0.6667, 0.1577], ["Ga", 0.3333, 1.0, 0.1577], ["Ga", 0.1667, 0.1667, 0.1577], ["Ga", 0.3333, 0.5, 0.1577], ["Ga", 0.5, 0.8333, 0.1577], ["Ga", 0.5, 0.3333, 0.1577], ["Ga", 0.6667, 0.6667, 0.1577], ["Ga", 0.8333, 1.0, 0.1577], ["Ga", 0.6667, 0.1667, 0.1577], ["Ga", 0.8333, 0.5, 0.1577], ["Ga", 0.0, 0.8333, 0.1577], ["Ga", 1.0, 0.3333, 0.1577], ["N", 0.0, 0.5, 0.1707], ["N", 0.1667, 0.8333, 0.1707], ["N", 0.0, 0.0, 0.1707], ["N", 0.1667, 0.3333, 0.1707], ["N", 0.3333, 0.6667, 0.1707], ["N", 0.3333, 0.1667, 0.1707], ["N", 0.5, 0.5, 0.1707], ["N", 0.6667, 0.8333, 0.1707], ["N", 0.5, 0.0, 0.1707], ["N", 0.6667, 0.3333, 0.1707], ["N", 0.8333, 0.6667, 0.1707], ["N", 0.8333, 0.1667, 0.1707], ["Ga", 0.0, 0.5, 0.2103], ["Ga", 0.1667, 0.8333, 0.2103], ["Ga", 0.0, 0.0, 0.2103], ["Ga", 0.1667, 0.3333, 0.2103], ["Ga", 0.3333, 0.6667, 0.2103], ["Ga", 0.3333, 0.1667, 0.2103], ["Ga", 0.5, 0.5, 0.2103], ["Ga", 0.6667, 0.8333, 0.2103], ["Ga", 0.5, 0.0, 0.2103], ["Ga", 0.6667, 0.3333, 0.2103], ["Ga", 0.8333, 0.6667, 0.2103], ["Ga", 0.8333, 0.1667, 0.2103], ["N", 0.1667, 0.6667, 0.2232], ["N", 0.3333, 1.0, 0.2232], ["N", 0.1667, 0.1667, 0.2232], ["N", 0.3333, 0.5, 0.2232], ["N", 0.5, 0.8333, 0.2232], ["N", 0.5, 0.3333, 0.2232], ["N", 0.6667, 0.6667, 0.2232], ["N", 0.8333, 1.0, 0.2232], ["N", 0.6667, 0.1667, 0.2232], ["N", 0.8333, 0.5, 0.2232], ["N", 0.0, 0.8333, 0.2232], ["N", 1.0, 0.3333, 0.2232], ["H", 0.3333, 1.0, 0.2439], ["H", 0.1667, 0.1667, 0.2439], ["H", 0.3333, 0.5, 0.2439], ["H", 0.5, 0.8333, 0.2439], ["H", 0.6667, 0.6667, 0.2439], ["H", 0.6667, 0.1667, 0.2439], ["H", 0.8333, 0.5, 0.2439], ["H", 0.0, 0.8333, 0.2439], ["H", 1.0, 0.3333, 0.2439], ["Ta", 0.94, 0.098, 0.6761], ["Ta", 0.0851, 0.8744, 0.7487], ["Si", 0.3459, 0.7799, 0.8793], ["O", 0.5892, 0.865, 0.6837], ["O", 0.0449, 0.154, 0.8004], ["O", 0.8615, 0.1413, 0.6033], ["O", 0.8805, 0.0014, 0.7096], ["O", 0.442, 0.255, 0.7394], ["O", 0.7272, 0.4307, 0.7397], ["O", 0.6363, 0.2869, 0.9627], ["O", 0.0487, 0.3784, 0.9264], ["O", 0.6737, 0.2191, 0.648], ["O", 0.7141, 0.9458, 0.759], ["Si", 0.3632, 0.3379, 0.954], ["Si", 0.7183, 0.2353, 0.6796], ["Si", 0.7366, 0.8102, 0.8266], ["Ta", 0.1582, 0.0726, 0.86], ["O", 0.6024, 0.1561, 0.8386], ["O", 0.3481, 0.3914, 0.6558], ["O", 0.4373, 0.2219, 0.7915], ["Ta", 0.757, 0.2964, 0.82], ["O", 0.9307, 0.9101, 0.7538], ["Ta", 0.836, 0.6016, 0.801], ["O", 0.691, 0.2641, 0.7843], ["Ta", 0.8671, 0.8525, 0.9398], ["O", 0.7278, 0.7677, 0.9101], ["O", 0.3602, 0.9762, 0.8141], ["O", 0.0289, 0.7102, 0.5962], ["Si", 0.2603, 0.3797, 0.6822], ["O", 0.7572, 0.4556, 0.8317], ["O", 0.889, 0.5542, 0.6379], ["O", 0.3488, 0.1802, 0.8723], ["O", 0.3767, 0.3243, 0.9214], ["O", 0.1915, 0.6502, 0.7843], ["Si", 0.7443, 0.5258, 0.6243], ["Si", 0.1305, 0.0408, 0.6247], ["Ta", 0.0349, 0.2513, 0.8995], ["O", 0.2341, 0.1616, 0.6041], ["O", 0.9552, 0.4926, 0.9631], ["O", 0.6802, 0.3677, 0.6069], ["O", 0.1878, 0.9897, 0.7788], ["Si", 0.3168, 0.182, 0.9044], ["O", 0.4191, 0.7224, 0.964], ["O", 0.8501, 0.1821, 0.9656], ["O", 0.9548, 0.1644, 0.7512], ["O", 0.4521, 0.244, 0.6363], ["Si", 0.0531, 0.5021, 0.7786], ["O", 0.3685, 0.5699, 0.9209], ["O", 0.6892, 0.8619, 0.6032], ["O", 0.4139, 0.922, 0.6459], ["O", 0.8165, 0.7048, 0.9626], ["Si", 0.278, 0.848, 0.6265], ["Ta", 0.9051, 0.5227, 0.7187], ["O", 0.1676, 0.6939, 0.6386], ["O", 0.5205, 0.5418, 0.8839], ["O", 0.9641, 0.557, 0.9104], ["O", 0.1819, 0.0441, 0.7265], ["O", 0.1848, 0.7493, 0.8795], ["O", 0.0938, 0.2824, 0.6782], ["O", 0.3217, 0.8207, 0.596], ["O", 0.8927, 0.2426, 0.8252], ["O", 0.4433, 0.9838, 0.9682], ["Ta", 0.9995, 0.7173, 0.8899], ["O", 0.2672, 0.6144, 0.7363], ["O", 0.0659, 0.5463, 0.6992], ["O", 0.9655, 0.7124, 0.7222], ["O", 0.6731, 0.7609, 0.8563], ["O", 0.4052, 0.8173, 0.9107], ["O", 0.4462, 0.4524, 0.6061], ["Ta", 0.5201, 0.1255, 0.944], ["Ta", 0.5865, 0.3373, 0.7654], ["O", 0.0999, 0.3876, 0.7817], ["O", 0.2968, 0.3085, 0.707], ["O", 0.8219, 0.9913, 0.6475], ["Si", 0.2811, 0.2111, 0.7323], ["O", 0.4441, 0.8993, 0.8571], ["O", 0.659, 0.5129, 0.7842], ["O", 0.7252, 0.9069, 0.9586], ["O", 0.0046, 0.9843, 0.9632], ["O", 0.9738, 0.9768, 0.6063], ["O", 0.9795, 0.4821, 0.7495], ["Si", 0.8632, 0.0, 0.743], ["O", 0.8373, 0.7433, 0.8215], ["O", 0.0303, 0.4796, 0.6034], ["O", 0.5754, 0.1172, 0.695], ["O", 0.384, 0.0932, 0.9171], ["O", 0.0015, 0.8247, 0.9182], ["O", 0.1889, 0.6471, 0.9392], ["O", 0.9374, 0.4862, 0.8013], ["Si", 0.8278, 0.9915, 0.615], ["O", 0.5898, 0.9696, 0.8073], ["O", 0.2222, 0.2574, 0.7585], ["Si", 0.2315, 0.6177, 0.7044], ["O", 0.7853, 0.3924, 0.691], ["O", 0.3601, 0.1921, 0.9648], ["Si", 0.3065, 0.0755, 0.8008], ["Si", 0.5988, 0.8727, 0.7831], ["O", 0.059, 0.8829, 0.864], ["Si", 0.5739, 0.2187, 0.6245], ["O", 0.5002, 0.4749, 0.9647], ["Si", 0.9502, 0.1347, 0.8265], ["Si", 0.0301, 0.6061, 0.6197], ["O", 0.9687, 0.7139, 0.7763], ["Si", 0.0828, 0.2411, 0.7723], ["O", 0.6246, 0.4977, 0.6461], ["Si", 0.4622, 0.3977, 0.6353], ["O", 0.2248, 0.1032, 0.8251], ["O", 0.8917, 0.0698, 0.9211], ["O", 0.083, 0.0677, 0.654], ["O", 0.451, 0.8046, 0.768], ["O", 0.2202, 0.3309, 0.9638], ["Si", 0.0345, 0.513, 0.935], ["O", 0.0369, 0.1488, 0.8546], ["O", 0.7579, 0.6358, 0.6025], ["O", 0.3526, 0.6414, 0.8709], ["O", 0.2244, 0.3782, 0.8844], ["O", 0.2962, 0.5371, 0.6885], ["O", 0.9161, 0.2698, 0.8798], ["Ta", 0.4741, 0.9268, 0.6819], ["Si", 0.4954, 0.9931, 0.8299], ["Si", 0.7783, 0.0639, 0.9432], ["O", 0.8098, 0.6413, 0.878], ["O", 0.2353, 0.8304, 0.7467], ["O", 0.63, 0.7658, 0.8009], ["Si", 0.3664, 0.526, 0.8895], ["O", 0.5146, 0.0987, 0.6027], ["O", 0.3066, 0.7828, 0.6967], ["Si", 0.2911, 0.7315, 0.7587], ["O", 0.6524, 0.0801, 0.9296], ["O", 0.8251, 0.9771, 0.8268], ["O", 0.8316, 0.1841, 0.6817], ["Si", 0.6799, 0.6747, 0.8827], ["O", 0.1959, 0.937, 0.6264], ["O", 0.1451, 0.1141, 0.9008], ["Si", 0.3517, 0.6939, 0.9343]]}, "structure_after_r2scan": {"lattice_angstrom": [[9.567, 5.524, 0.0], [-9.567, 5.524, 0.0], [0.0, 0.0, 49.405]], "sites_fractional": [["Ga", 0.0002, 0.4962, 0.5672], ["Ga", 0.1569, 0.8173, 0.5689], ["Ga", 0.9978, 0.9983, 0.5653], ["Ga", 0.1664, 0.3358, 0.5632], ["Ga", 0.3307, 0.6819, 0.5679], ["Ga", 0.3209, 0.1633, 0.57], ["Ga", 0.5018, 0.4985, 0.5707], ["Ga", 0.6665, 0.8301, 0.5666], ["Ga", 0.4942, 0.0009, 0.5696], ["Ga", 0.6669, 0.3326, 0.5667], ["Ga", 0.838, 0.6664, 0.5693], ["Ga", 0.833, 0.1608, 0.5679], ["N", 0.1627, 0.6601, 0.5527], ["N", 0.3235, 0.9969, 0.5567], ["N", 0.1624, 0.1682, 0.5534], ["N", 0.3346, 0.5081, 0.5574], ["N", 0.502, 0.8387, 0.5553], ["N", 0.4944, 0.3272, 0.5564], ["N", 0.6624, 0.6618, 0.5547], ["N", 0.8325, 0.9969, 0.5531], ["N", 0.6685, 0.1664, 0.5552], ["N", 0.833, 0.4974, 0.5548], ["N", 0.9983, 0.8338, 0.5542], ["N", 0.997, 0.3283, 0.5542], ["Ga", 0.1662, 0.6662, 0.5145], ["Ga", 0.3316, 0.9995, 0.5166], ["Ga", 0.1664, 0.1659, 0.5143], ["Ga", 0.3356, 0.5032, 0.5159], ["Ga", 0.5008, 0.8349, 0.5157], ["Ga", 0.4988, 0.3323, 0.5162], ["Ga", 0.6662, 0.6658, 0.5158], ["Ga", 0.8332, 0.9997, 0.5146], ["Ga", 0.667, 0.1664, 0.5158], ["Ga", 0.8334, 0.5003, 0.5155], ["Ga", 0.9995, 0.8325, 0.5153], ["Ga", 0.9984, 0.3326, 0.5148], ["N", 0.0, 0.5, 0.5024], ["N", 0.1667, 0.8333, 0.5024], ["N", 0.0, 0.0, 0.5024], ["N", 0.1667, 0.3333, 0.5024], ["N", 0.3333, 0.6667, 0.5024], ["N", 0.3333, 0.1667, 0.5024], ["N", 0.5, 0.5, 0.5024], ["N", 0.6667, 0.8333, 0.5024], ["N", 0.5, 0.0, 0.5024], ["N", 0.6667, 0.3333, 0.5024], ["N", 0.8333, 0.6667, 0.5024], ["N", 0.8333, 0.1667, 0.5024], ["Ga", 0.0, 0.5, 0.4628], ["Ga", 0.1667, 0.8333, 0.4628], ["Ga", 0.0, 0.0, 0.4628], ["Ga", 0.1667, 0.3333, 0.4628], ["Ga", 0.3333, 0.6667, 0.4628], ["Ga", 0.3333, 0.1667, 0.4628], ["Ga", 0.5, 0.5, 0.4628], ["Ga", 0.6667, 0.8333, 0.4628], ["Ga", 0.5, 0.0, 0.4628], ["Ga", 0.6667, 0.3333, 0.4628], ["Ga", 0.8333, 0.6667, 0.4628], ["Ga", 0.8333, 0.1667, 0.4628], ["N", 0.1667, 0.6667, 0.4498], ["N", 0.3333, 1.0, 0.4498], ["N", 0.1667, 0.1667, 0.4498], ["N", 0.3333, 0.5, 0.4498], ["N", 0.5, 0.8333, 0.4498], ["N", 0.5, 0.3333, 0.4498], ["N", 0.6667, 0.6667, 0.4498], ["N", 0.8333, 1.0, 0.4498], ["N", 0.6667, 0.1667, 0.4498], ["N", 0.8333, 0.5, 0.4498], ["N", 0.0, 0.8333, 0.4498], ["N", 1.0, 0.3333, 0.4498], ["Ga", 0.1667, 0.6667, 0.4102], ["Ga", 0.3333, 1.0, 0.4102], ["Ga", 0.1667, 0.1667, 0.4102], ["Ga", 0.3333, 0.5, 0.4102], ["Ga", 0.5, 0.8333, 0.4102], ["Ga", 0.5, 0.3333, 0.4102], ["Ga", 0.6667, 0.6667, 0.4102], ["Ga", 0.8333, 1.0, 0.4102], ["Ga", 0.6667, 0.1667, 0.4102], ["Ga", 0.8333, 0.5, 0.4102], ["Ga", 0.0, 0.8333, 0.4102], ["Ga", 1.0, 0.3333, 0.4102], ["N", 0.0, 0.5, 0.3972], ["N", 0.1667, 0.8333, 0.3972], ["N", 0.0, 0.0, 0.3972], ["N", 0.1667, 0.3333, 0.3972], ["N", 0.3333, 0.6667, 0.3972], ["N", 0.3333, 0.1667, 0.3972], ["N", 0.5, 0.5, 0.3972], ["N", 0.6667, 0.8333, 0.3972], ["N", 0.5, 0.0, 0.3972], ["N", 0.6667, 0.3333, 0.3972], ["N", 0.8333, 0.6667, 0.3972], ["N", 0.8333, 0.1667, 0.3972], ["Ga", 0.0, 0.5, 0.3576], ["Ga", 0.1667, 0.8333, 0.3576], ["Ga", 0.0, 0.0, 0.3576], ["Ga", 0.1667, 0.3333, 0.3576], ["Ga", 0.3333, 0.6667, 0.3576], ["Ga", 0.3333, 0.1667, 0.3576], ["Ga", 0.5, 0.5, 0.3576], ["Ga", 0.6667, 0.8333, 0.3576], ["Ga", 0.5, 0.0, 0.3576], ["Ga", 0.6667, 0.3333, 0.3576], ["Ga", 0.8333, 0.6667, 0.3576], ["Ga", 0.8333, 0.1667, 0.3576], ["N", 0.1667, 0.6667, 0.3447], ["N", 0.3333, 1.0, 0.3447], ["N", 0.1667, 0.1667, 0.3447], ["N", 0.3333, 0.5, 0.3447], ["N", 0.5, 0.8333, 0.3447], ["N", 0.5, 0.3333, 0.3447], ["N", 0.6667, 0.6667, 0.3447], ["N", 0.8333, 1.0, 0.3447], ["N", 0.6667, 0.1667, 0.3447], ["N", 0.8333, 0.5, 0.3447], ["N", 0.0, 0.8333, 0.3447], ["N", 1.0, 0.3333, 0.3447], ["H", 0.3333, 1.0, 0.324], ["H", 0.1667, 0.1667, 0.324], ["H", 0.3333, 0.5, 0.324], ["H", 0.5, 0.8333, 0.324], ["H", 0.6667, 0.6667, 0.324], ["H", 0.6667, 0.1667, 0.324], ["H", 0.8333, 0.5, 0.324], ["H", 0.0, 0.8333, 0.324], ["H", 1.0, 0.3333, 0.324], ["Ga", 0.997, 0.4971, 0.9989], ["Ga", 0.1686, 0.8338, 0.0061], ["Ga", 0.0048, 0.0025, 0.9996], ["Ga", 0.1737, 0.3342, 0.9989], ["Ga", 0.3455, 0.6723, 0.9984], ["Ga", 0.3368, 0.1691, 0.002], ["Ga", 0.5035, 0.5022, 0.0006], ["Ga", 0.6729, 0.8422, 0.9975], ["Ga", 0.5004, 0.9996, 0.0039], ["Ga", 0.6654, 0.3312, 0.999], ["Ga", 0.8306, 0.6668, 0.9993], ["Ga", 0.8386, 0.1696, 0.0015], ["N", 0.171, 0.666, 0.0111], ["N", 0.3324, 0.0011, 0.015], ["N", 0.1681, 0.166, 0.0136], ["N", 0.3362, 0.5039, 0.0129], ["N", 0.5079, 0.8368, 0.0136], ["N", 0.5047, 0.3352, 0.0144], ["N", 0.6678, 0.6736, 0.0121], ["N", 0.8382, 0.0009, 0.0132], ["N", 0.6694, 0.1681, 0.0137], ["N", 0.8313, 0.5007, 0.0121], ["N", 0.0001, 0.8312, 0.013], ["N", 0.0078, 0.3374, 0.0126], ["Ga", 0.1675, 0.6644, 0.0523], ["Ga", 0.3339, 0.0017, 0.0542], ["Ga", 0.1663, 0.1668, 0.0526], ["Ga", 0.3335, 0.5, 0.0521], ["Ga", 0.5019, 0.8329, 0.0527], ["Ga", 0.5015, 0.3342, 0.0529], ["Ga", 0.6662, 0.6681, 0.0519], ["Ga", 0.8332, 0.9993, 0.0523], ["Ga", 0.6678, 0.1681, 0.0529], ["Ga", 0.8321, 0.4998, 0.0519], ["Ga", 0.9981, 0.8332, 0.053], ["Ga", 0.002, 0.3339, 0.0521], ["N", 0.0, 0.5, 0.0655], ["N", 0.1667, 0.8333, 0.0655], ["N", 0.0, 0.0, 0.0655], ["N", 0.1667, 0.3333, 0.0655], ["N", 0.3333, 0.6667, 0.0655], ["N", 0.3333, 0.1667, 0.0655], ["N", 0.5, 0.5, 0.0655], ["N", 0.6667, 0.8333, 0.0655], ["N", 0.5, 0.0, 0.0655], ["N", 0.6667, 0.3333, 0.0655], ["N", 0.8333, 0.6667, 0.0655], ["N", 0.8333, 0.1667, 0.0655], ["Ga", 0.0, 0.5, 0.1051], ["Ga", 0.1667, 0.8333, 0.1051], ["Ga", 0.0, 0.0, 0.1051], ["Ga", 0.1667, 0.3333, 0.1051], ["Ga", 0.3333, 0.6667, 0.1051], ["Ga", 0.3333, 0.1667, 0.1051], ["Ga", 0.5, 0.5, 0.1051], ["Ga", 0.6667, 0.8333, 0.1051], ["Ga", 0.5, 0.0, 0.1051], ["Ga", 0.6667, 0.3333, 0.1051], ["Ga", 0.8333, 0.6667, 0.1051], ["Ga", 0.8333, 0.1667, 0.1051], ["N", 0.1667, 0.6667, 0.1181], ["N", 0.3333, 1.0, 0.1181], ["N", 0.1667, 0.1667, 0.1181], ["N", 0.3333, 0.5, 0.1181], ["N", 0.5, 0.8333, 0.1181], ["N", 0.5, 0.3333, 0.1181], ["N", 0.6667, 0.6667, 0.1181], ["N", 0.8333, 1.0, 0.1181], ["N", 0.6667, 0.1667, 0.1181], ["N", 0.8333, 0.5, 0.1181], ["N", 0.0, 0.8333, 0.1181], ["N", 1.0, 0.3333, 0.1181], ["Ga", 0.1667, 0.6667, 0.1577], ["Ga", 0.3333, 1.0, 0.1577], ["Ga", 0.1667, 0.1667, 0.1577], ["Ga", 0.3333, 0.5, 0.1577], ["Ga", 0.5, 0.8333, 0.1577], ["Ga", 0.5, 0.3333, 0.1577], ["Ga", 0.6667, 0.6667, 0.1577], ["Ga", 0.8333, 1.0, 0.1577], ["Ga", 0.6667, 0.1667, 0.1577], ["Ga", 0.8333, 0.5, 0.1577], ["Ga", 0.0, 0.8333, 0.1577], ["Ga", 1.0, 0.3333, 0.1577], ["N", 0.0, 0.5, 0.1707], ["N", 0.1667, 0.8333, 0.1707], ["N", 0.0, 0.0, 0.1707], ["N", 0.1667, 0.3333, 0.1707], ["N", 0.3333, 0.6667, 0.1707], ["N", 0.3333, 0.1667, 0.1707], ["N", 0.5, 0.5, 0.1707], ["N", 0.6667, 0.8333, 0.1707], ["N", 0.5, 0.0, 0.1707], ["N", 0.6667, 0.3333, 0.1707], ["N", 0.8333, 0.6667, 0.1707], ["N", 0.8333, 0.1667, 0.1707], ["Ga", 0.0, 0.5, 0.2103], ["Ga", 0.1667, 0.8333, 0.2103], ["Ga", 0.0, 0.0, 0.2103], ["Ga", 0.1667, 0.3333, 0.2103], ["Ga", 0.3333, 0.6667, 0.2103], ["Ga", 0.3333, 0.1667, 0.2103], ["Ga", 0.5, 0.5, 0.2103], ["Ga", 0.6667, 0.8333, 0.2103], ["Ga", 0.5, 0.0, 0.2103], ["Ga", 0.6667, 0.3333, 0.2103], ["Ga", 0.8333, 0.6667, 0.2103], ["Ga", 0.8333, 0.1667, 0.2103], ["N", 0.1667, 0.6667, 0.2232], ["N", 0.3333, 1.0, 0.2232], ["N", 0.1667, 0.1667, 0.2232], ["N", 0.3333, 0.5, 0.2232], ["N", 0.5, 0.8333, 0.2232], ["N", 0.5, 0.3333, 0.2232], ["N", 0.6667, 0.6667, 0.2232], ["N", 0.8333, 1.0, 0.2232], ["N", 0.6667, 0.1667, 0.2232], ["N", 0.8333, 0.5, 0.2232], ["N", 0.0, 0.8333, 0.2232], ["N", 1.0, 0.3333, 0.2232], ["H", 0.3333, 1.0, 0.2439], ["H", 0.1667, 0.1667, 0.2439], ["H", 0.3333, 0.5, 0.2439], ["H", 0.5, 0.8333, 0.2439], ["H", 0.6667, 0.6667, 0.2439], ["H", 0.6667, 0.1667, 0.2439], ["H", 0.8333, 0.5, 0.2439], ["H", 0.0, 0.8333, 0.2439], ["H", 1.0, 0.3333, 0.2439], ["Ta", 0.9482, 0.0738, 0.6769], ["Ta", 0.0965, 0.8423, 0.7483], ["Si", 0.3376, 0.7584, 0.879], ["O", 0.5964, 0.8416, 0.6731], ["O", 0.0775, 0.1256, 0.7963], ["O", 0.8631, 0.1345, 0.6035], ["O", 0.8697, 0.9666, 0.7091], ["O", 0.4576, 0.2014, 0.7392], ["O", 0.7467, 0.3899, 0.7405], ["O", 0.6372, 0.281, 0.9626], ["O", 0.0374, 0.3586, 0.9257], ["O", 0.6778, 0.205, 0.648], ["O", 0.7296, 0.9206, 0.7602], ["Si", 0.3625, 0.3319, 0.9541], ["Si", 0.732, 0.2146, 0.6788], ["Si", 0.7533, 0.7752, 0.8254], ["Ta", 0.1676, 0.0511, 0.8596], ["O", 0.6142, 0.1224, 0.8386], ["O", 0.3325, 0.3575, 0.6534], ["O", 0.4453, 0.199, 0.7918], ["Ta", 0.7714, 0.2572, 0.8196], ["O", 0.9438, 0.8814, 0.7518], ["Ta", 0.8487, 0.562, 0.8006], ["O", 0.6941, 0.2169, 0.7847], ["Ta", 0.8671, 0.8426, 0.9397], ["O", 0.7292, 0.7596, 0.9095], ["O", 0.3885, 0.9487, 0.8083], ["O", 0.0233, 0.7009, 0.5959], ["Si", 0.2766, 0.3418, 0.6838], ["O", 0.7776, 0.4187, 0.8317], ["O", 0.8831, 0.546, 0.638], ["O", 0.3535, 0.1757, 0.8731], ["O", 0.3773, 0.3165, 0.9216], ["O", 0.2058, 0.6188, 0.7857], ["Si", 0.7375, 0.5118, 0.6242], ["Si", 0.1341, 0.0341, 0.6233], ["Ta", 0.0386, 0.2323, 0.9006], ["O", 0.2376, 0.159, 0.6035], ["O", 0.9521, 0.4765, 0.9635], ["O", 0.6819, 0.3549, 0.6067], ["O", 0.2014, 0.9648, 0.7775], ["Si", 0.316, 0.1733, 0.9049], ["O", 0.412, 0.714, 0.9639], ["O", 0.8458, 0.1699, 0.9654], ["O", 0.9701, 0.1363, 0.7495], ["O", 0.454, 0.2256, 0.6346], ["Si", 0.0717, 0.4691, 0.7783], ["O", 0.367, 0.5572, 0.9213], ["O", 0.6939, 0.8553, 0.6028], ["O", 0.4021, 0.9123, 0.6474], ["O", 0.8137, 0.6959, 0.9629], ["Si", 0.274, 0.836, 0.6264], ["Ta", 0.9253, 0.4931, 0.7184], ["O", 0.1589, 0.6859, 0.6392], ["O", 0.5208, 0.5313, 0.8839], ["O", 0.9522, 0.5343, 0.9109], ["O", 0.1959, 0.0059, 0.7243], ["O", 0.1763, 0.7254, 0.8793], ["O", 0.1098, 0.2423, 0.6874], ["O", 0.3179, 0.8036, 0.5967], ["O", 0.9029, 0.1958, 0.8198], ["O", 0.4464, 0.9796, 0.9681], ["Ta", 0.9928, 0.6973, 0.8907], ["O", 0.2863, 0.5856, 0.7384], ["O", 0.0896, 0.5195, 0.6997], ["O", 0.9799, 0.6807, 0.722], ["O", 0.685, 0.7466, 0.8551], ["O", 0.3987, 0.8011, 0.9102], ["O", 0.4435, 0.438, 0.6052], ["Ta", 0.5223, 0.1198, 0.9438], ["Ta", 0.6005, 0.298, 0.7651], ["O", 0.126, 0.3595, 0.7794], ["O", 0.3426, 0.2701, 0.7028], ["O", 0.8345, 0.9773, 0.647], ["Si", 0.3042, 0.1719, 0.7293], ["O", 0.4336, 0.875, 0.8564], ["O", 0.6738, 0.4756, 0.7835], ["O", 0.72, 0.8946, 0.9587], ["O", 0.0031, 0.9761, 0.9631], ["O", 0.9786, 0.9729, 0.6051], ["O", 0.0016, 0.4554, 0.7491], ["Si", 0.8731, 0.971, 0.7425], ["O", 0.8403, 0.6927, 0.823], ["O", 0.0258, 0.4727, 0.6034], ["O", 0.5984, 0.0898, 0.695], ["O", 0.3812, 0.0826, 0.9177], ["O", 0.9983, 0.8059, 0.9194], ["O", 0.1818, 0.6282, 0.9381], ["O", 0.9492, 0.4454, 0.7999], ["Si", 0.8321, 0.9844, 0.6147], ["O", 0.6085, 0.9285, 0.8104], ["O", 0.2418, 0.2318, 0.7526], ["Si", 0.2543, 0.5855, 0.7064], ["O", 0.8002, 0.3716, 0.6905], ["O", 0.3595, 0.187, 0.965], ["Si", 0.322, 0.0448, 0.7996], ["Si", 0.6145, 0.8408, 0.7841], ["O", 0.0514, 0.864, 0.8662], ["Si", 0.5799, 0.2036, 0.6241], ["O", 0.4982, 0.4706, 0.9647], ["Si", 0.9745, 0.1007, 0.8213], ["Si", 0.0237, 0.5977, 0.6198], ["O", 0.9804, 0.6848, 0.7766], ["Si", 0.1071, 0.2143, 0.7686], ["O", 0.6151, 0.4791, 0.6456], ["Si", 0.4553, 0.3755, 0.6337], ["O", 0.2397, 0.0484, 0.8265], ["O", 0.8882, 0.0522, 0.9218], ["O", 0.0922, 0.0566, 0.6533], ["O", 0.4671, 0.7811, 0.7692], ["O", 0.2183, 0.3244, 0.9635], ["Si", 0.0267, 0.4944, 0.935], ["O", 0.0638, 0.1352, 0.8493], ["O", 0.749, 0.6191, 0.6019], ["O", 0.3466, 0.6211, 0.8709], ["O", 0.2251, 0.3616, 0.8854], ["O", 0.3184, 0.4985, 0.6926], ["O", 0.924, 0.2339, 0.8771], ["Ta", 0.4845, 0.9023, 0.6802], ["Si", 0.5065, 0.9612, 0.8292], ["Si", 0.7739, 0.0504, 0.9433], ["O", 0.8035, 0.6186, 0.8791], ["O", 0.2467, 0.7973, 0.7476], ["O", 0.6465, 0.729, 0.7997], ["Si", 0.3657, 0.5112, 0.89], ["O", 0.5282, 0.0792, 0.6034], ["O", 0.3353, 0.7496, 0.6978], ["Si", 0.3062, 0.7034, 0.7603], ["O", 0.6513, 0.0701, 0.929], ["O", 0.8617, 0.9385, 0.822], ["O", 0.8552, 0.176, 0.6788], ["Si", 0.6811, 0.662, 0.8827], ["O", 0.1977, 0.9292, 0.623], ["O", 0.144, 0.1, 0.901], ["Si", 0.346, 0.6798, 0.9341]]}, "definitions": "The barrier for holes is the channel's valence edge less the insulator's, and that for electrons is the insulator's conduction edge less the channel's. By our own rule, the glass's valence edge passes over one filled level for every 20 anions, which in oxides usually puts it 0.2 to 0.7 eV under the highest, and with nitrogen can put it further. Its conduction edge passes over up to as many empty levels that are spread over fewer than ten atoms.", "run_times": ["r²SCAN and HSE06 on the channel's crystal (4 atoms): 11 s on 16 vCPUs (Intel Xeon).", "melt, quench and vibrations of the glass with PET-MAD, 6 runs (107 atoms): 2,480 to 3,565 s each on 4 vCPUs (AMD EPYC).", "r²SCAN relaxation of the glass in the DFT code, 6 runs (107 atoms): 156 to 542 s each on 16 vCPUs (Intel Xeon).", "levels of the glass in the DFT code, once with HSE06 and twice with dielectric-dependent PBE0, 6 runs (107 atoms): 221 to 719 s each on 16 vCPUs (AMD EPYC, Intel Xeon).", "melt and quench of the insulator on the channel with PET-MAD, 10 runs (303 atoms): 1,310 to 4,990 s each on 16 vCPUs (AMD EPYC).", "r²SCAN relaxation of the stack in the DFT code, 10 runs (393 atoms): 398 to 1,501 s each on 16 vCPUs (AMD EPYC, Intel Xeon)."]}